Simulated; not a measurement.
{"formula": "CdIn2SiAs4", "space_group": "I-42m", "property": "Seebeck coefficient against doping and temperature", "of": {"carriers": "holes"}, "method": {"name": "Boltzmann equation at a constant relaxation time, on r²SCAN's bands with spin–orbit coupling and without rVV10", "program": "The DFT code and BoltzTraP2 26.3.1", "known_error": "In our tests on 18 doped crystals with gaps under 1 eV in r²SCAN, it missed 76 measured coefficients by 24 μV/K in the median, and nine in ten by under 100."}, "notes": ["BoltzTraP2 interpolated the bands from 181 k-points that symmetry leaves distinct, and misses further points near the edges by about 2 meV.", "Each mass is that of one parabolic band with as many holes and the same conductivity or Seebeck coefficient. Those are of the holes alone, and count the undoped crystal's own among them.", "The values without an axis are for grains of all orientations side by side.", "While one sign of carrier conducts, the coefficient depends on how the relaxation time changes with energy, and not on its length. The second set of values has scattering in proportion to the density of states, which in doped crystals missed measurements by more, nearly always falling short, and sometimes had the wrong sign.", "Doping only moves the Fermi level in the static crystal's bands, which is crude at 10²¹ per cm³. Phonon drag and polarons are left out, and whether the crystal can be so doped or so heated isn't calculated."], "caution": "Some of these results are doubtful; see the notes after them.", "structure": {"cell": {"a": 5.989, "c": 11.529}, "sites": [["Cd", "2a", 0, 0, 0], ["In", "4d", 0, 0.5, 0.25], ["Si", "2b", 0, 0, 0.5], ["As", "8i", 0.2292, 0.2292, 0.3838]], "relaxed_in": "r²SCAN+rVV10", "starting_structure": "a calculated one from the Alexandria database"}, "values": {"net_doping_per_cm3": [1e+18, 1e+19, 1e+20, 1e+21], "seebeck_coefficient_microvolt_per_K": {"300 K": [465, 278, 130, 47], "600 K": [592, 401, 220, 91], "900 K": [170, 463, 283, 125]}, "seebeck_coefficient_with_scattering_by_density_of_states_microvolt_per_K": {"300 K": [345, 170, 66, 10], "600 K": [230, 290, 130, 23], "900 K": [-380, -39, 176, 46]}, "seebeck_coefficient_by_axis_microvolt_per_K": {"a": {"300 K": [475, 285, 128, 47], "600 K": [591, 400, 218, 90], "900 K": [147, 460, 280, 125]}, "c": {"300 K": [448, 267, 134, 47], "600 K": [593, 403, 225, 91], "900 K": [213, 467, 286, 127]}}, "conductivity_over_relaxation_time_1e18_per_ohm_m_s": {"300 K": [0.057, 0.55, 5.1, 41], "600 K": [0.049, 0.49, 4.7, 38], "900 K": [0.084, 0.43, 4.2, 34]}, "conductivity_over_relaxation_time_by_axis_1e18_per_ohm_m_s": {"a": {"300 K": [0.053, 0.52, 4.9, 38], "600 K": [0.047, 0.46, 4.5, 35], "900 K": [0.082, 0.41, 3.9, 32]}, "c": {"300 K": [0.067, 0.62, 5.4, 47], "600 K": [0.055, 0.54, 5.2, 44], "900 K": [0.088, 0.48, 4.7, 39]}}, "undoped_seebeck_coefficient_microvolt_per_K": {"600 K": -387, "900 K": -249}, "undoped_seebeck_coefficient_with_scattering_by_density_of_states_microvolt_per_K": {"600 K": -472, "900 K": -295}, "undoped_seebeck_coefficient_by_axis_microvolt_per_K": {"a": {"600 K": -397, "900 K": -259}, "c": {"600 K": -368, "900 K": -230}}, "undoped_conductivity_over_relaxation_time_1e18_per_ohm_m_s": {"600 K": 0.0098, "900 K": 0.13}, "undoped_conductivity_over_relaxation_time_by_axis_1e18_per_ohm_m_s": {"a": {"600 K": 0.0099, "900 K": 0.13}, "c": {"600 K": 0.0097, "900 K": 0.13}}, "undoped_carriers_of_each_sign_per_cm3": {"600 K": 2.1e+16, "900 K": 3.3e+17}, "fermi_level_below_the_valence_band_top_eV": {"300 K": [-0.06, 0.0, 0.09, 0.29], "600 K": [-0.21, -0.08, 0.05, 0.27], "900 K": [-0.37, -0.2, -0.01, 0.24]}, "conductivity_mass_in_electron_masses": {"300 K": [0.49, 0.51, 0.56, 0.69], "600 K": [0.57, 0.58, 0.6, 0.74], "900 K": [0.65, 0.66, 0.67, 0.82]}, "seebeck_mass_in_electron_masses": {"300 K": [0.8, 0.85, 1.1, 1.6], "600 K": [1.1, 1.1, 1.2, 1.6], "900 K": [1.3, 1.3, 1.4, 1.6]}, "highest_power_factor_over_relaxation_time_1e10_W_per_m_K2_s": {"300 K": 9.4, "600 K": 32, "900 K": 55}, "doping_at_that_power_factor_per_cm3": {"300 K": 3e+20, "600 K": 7e+20, "900 K": 8e+20}, "seebeck_coefficient_at_that_power_factor_microvolt_per_K": {"300 K": 77, "600 K": 105, "900 K": 139}, "with_a_coefficient_of_at_least_100_microvolt_per_K": {"highest_power_factor_over_relaxation_time_1e10_W_per_m_K2_s": {"300 K": 9.2}, "doping_at_that_power_factor_per_cm3": {"300 K": 2e+20}, "seebeck_coefficient_at_that_power_factor_microvolt_per_K": {"300 K": 101}}, "gap_of_these_bands_eV": 0.6}, "ground_state": {"method": "r²SCAN+rVV10", "program": "dft", "energy_above_hull_meV_per_atom": 4, "magnetic_order": "none"}, "notes_on_the_results": {"notes": ["The undoped crystal's own electrons and holes change the coefficient by 10 μV/K or more up to 10¹⁹ per cm³ at 900 K, and the second set's often at heavier doping and lower temperature too. Those values hang on the gap, and on giving electrons and holes the same relaxation time. r²SCAN usually makes a gap too narrow. HSE06 gives these bands a gap of 0.94 eV.", "The bands have a gap of 0.60 eV, against a gap of 0.68 eV without spin–orbit coupling.", "Within 0.3 eV of their top, the valence bands have maxima at Γ (one valley) and at Γ (one valley, 0.05 eV lower).", "The undoped values hang on the gap, and the coefficient above all on the assumption that electrons and holes have the same relaxation time. At 600 K they hold only for a perfect crystal, since a real one's defects can outnumber so few carriers. At 300 K the gap is too wide for the sums to give them.", "The highest power factor is sought among the dopings of 10¹⁷ to 10²¹ per cm³ that give the coefficient the carriers' own sign, and leave the Fermi level within 0.5 eV of the gap. At 300 K its coefficient is under 100 μV/K in size, so the carriers' own conduction of heat would leave a poor thermoelectric.", "The remaining notes are on the crystal's structure and ground state.", "At its size, the gap in r²SCAN+rVV10 is typically 20 to 40% too narrow, by our tests, and can be under half the real one."]}, "run_times": {"this_property": ["r²SCAN single point, 2 runs (8 atoms): 10 s (75 k-points) and 10 s (200 k-points) on 4 vCPUs.", "r²SCAN single point with band energies, 2 runs (8 atoms, 147 k-points): 10 s (bands at 3 k-points) and 20 s (bands at 70 k-points) on 4 vCPUs (Intel Xeon Platinum 8488C).", "r²SCAN+SOC single point with band energies, 4 runs (8 atoms, 5×5×5 k-mesh): from 13 s (bands at 16 k-points) to 37 s (bands at 83 k-points) on 16 vCPUs (AMD EPYC), summing to 1.7 min.", "BoltzTraP2, band interpolation and Boltzmann transport (8 atoms, 10 bands, 181 irreducible k-points): 7 s on 4 vCPUs (AMD EPYC).", "BoltzTraP2, band interpolation and search for valleys (8 atoms, 10 bands, 181 irreducible k-points): 8 s on 4 vCPUs (AMD EPYC).", "Together these used 31 vCPU-minutes."]}}